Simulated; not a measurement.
{"formula": "TlSr2Cu2AmO7", "space_group": "Pmm2", "property": "altermagnetism and spin splitting", "method": {"name": "r²SCAN+U (U = 3 eV on Cu)", "program": "dft", "known_error": "Its classing of a given order agreed with a second analysis for all 137 antiferromagnets in our tests, so it is as sure as the calculated order and structure."}, "notes": ["These values belong to the calculated collinear order, which may well not be the real one, and another order would have others.", "The values leave out spin–orbit coupling.", "The remaining notes are on the crystal's structure and ground state.", "Nearly all the compounds of Am from which the hull is built are copies of like elements' compounds, so a missing competing phase is likelier than usual.", "A partly filled 5f shell has several states in r²SCAN, and a calculation can end in one that is up to 0.1 eV per atom above the lowest, with another gap and another ranking of the magnetic orders. In our tests against measurement, r²SCAN bound trivalent americium too weakly, by about 0.8 eV for each Am atom, and tetravalent by 0.4. So it can make americium divalent where it really isn't.", "The moments on americium are the spins alone, without the orbital moment. In trivalent americium, the usual kind, the orbital moment cancels the spin, so americium may really have no moment.", "r²SCAN puts the filled 5f levels of americium too high and the empty ones too low, so the real gap may be much wider than r²SCAN's, as it was by 1.5 to 2 eV in our tests of three dioxides.", "With spin–orbit coupling a gap in r²SCAN+U is usually too narrow, so it needn't be nearer the real one than the gap without.", "r²SCAN+U can choose the wrong magnetic order, or give one to a crystal that really has none.", "Where Cu is beyond divalent, the gap and the moments can be false: r²SCAN with a U gave both to LaCuO₃, whose films are paramagnetic metals (Wang et al., arXiv:2504.07369, 2025)."], "values": {"is_altermagnet": false, "largest_spin_moment_within_a_sphere_μB": 5.43}, "structure": {"cell": {"a": 3.834, "b": 12.053, "c": 3.85}, "sites": [["Tl", "1a", 0, 0, 0], ["Sr", "2h", 0.5, 0.2066, 0.4436], ["Cu", "2g", 0, 0.359, 0.941], ["Am", "1d", 0.5, 0.5, 0.4412], ["O", "1c", 0.5, 0, 0.3609], ["O", "2g", 0, 0.1715, 0.9213], ["O", "2g", 0, 0.3745, 0.4408], ["O", "2h", 0.5, 0.3751, 0.9418]], "relaxed_in": "r²SCAN+U (U = 3 eV on Cu)", "starting_structure": "a guess, made by putting other elements into another crystal's structure, with its cell estimated from like compounds, by learned potentials and a fit to DFT's volumes"}, "ground_state": {"method": "r²SCAN+U", "program": "dft", "energy_above_hull_meV_per_atom": 34, "magnetic_order": "antiferromagnetic"}, "notes_on_the_results": {"notes": ["In the calculated order, spins are opposed in half of the Am–Cu pairs at 3.20 Å and in none of the Cu–Cu pairs at 3.40 Å. The real crystal's pattern can be another.", "It isn't an altermagnet, since a translation takes one spin's atoms to the other's, which makes the two spins' bands the same at every k-point. None of the orders that were searched is one."]}}